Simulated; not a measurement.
{"formula": "YScMg4", "space_group": "C2/m", "property": "relaxed structure and formation energy", "method": {"name": "r²SCAN", "program": "dft", "known_error": "On alloys and other crystals with few anions or none in our tests, it missed measured formation enthalpies by 0.05 eV per atom and volumes by 1.5% on average. Its competing phases and elements may have used any of our builds. Put on one zero, their energies agreed within 0.13 meV per atom in nine of ten, but about one magnetic run in fifty ended in another state."}, "notes": ["A learned potential took the relaxation's first steps, and DFT finished it. No distortion of lower symmetry was looked for, except any that an order of spins or orbitals brings, so the crystal may be unstable against one.", "In our tests the cohesive energies of 22 transition metals missed by 0.4 eV per atom on average, and a compound carries its elements' errors in proportion.", "The states at the Fermi level are averaged over about 0.1 eV.", "A label such as Mg1 counts that element's sites, in the structure's order.", "The formation energy is relative to hcp Y (ferromagnetic in r²SCAN, unlike the real metal; the moments lower that metal by about 40 meV per Y atom), hcp Sc (ferromagnetic in r²SCAN, unlike the real metal; the moments lower that metal by about 40 meV per Sc atom) and hcp Mg.", "Our list of phases has no other structure of this formula, so none was compared."], "structure": {"cell": {"a": 13.638, "b": 3.318, "c": 6.696, "beta": 104.14}, "sites": [["Y", "2a", 0, 0, 0], ["Sc", "2c", 0, 0, 0.5], ["Mg", "4i", 0.3252, 0, 0.1707], ["Mg", "4i", 0.3292, 0, 0.656]], "relaxed_in": "r²SCAN", "before_relaxation": {"source": "a calculated one from the Alexandria database", "space_group": "C2/m", "cell": {"a": 13.634, "b": 3.346, "c": 6.683, "beta": 104.07}, "sites": [["Y", "2a", 0, 0, 0], ["Sc", "2c", 0, 0, 0.5], ["Mg", "4i", 0.3262, 0, 0.1714], ["Mg", "4i", 0.3303, 0, 0.657]]}}, "values": {"formation_energy_eV_per_atom": -0.037, "energy_above_hull_meV_per_atom": 40, "cohesive_energy_eV_per_atom": 2.54, "band_gap_eV": 0.0, "states_at_fermi_level_per_eV_per_atom": 0.75, "unenhanced_sommerfeld_coefficient_mJ_per_K2_per_mol_of_atoms": 1.77, "density_g_per_cm3": 2.61, "volume_Å3_per_atom": 24.48, "magnetic_order": "antiferromagnetic", "kind_of_order_is_decided_in_this_method": true, "net_moment_μB_per_formula_unit": 0.0, "dimensions_of_bonding": 3, "is_polar": false, "nearest_neighbours_Å": {"Mg–Mg": 3.09, "Sc–Mg": 3.23, "Y–Mg": 3.3}, "neighbours": {"Y": "8 Mg (4 at 3.30 and 4 at 3.33 Å), 2 Y at 3.32 Å and 2 Sc at 3.35 Å [cuboctahedron]", "Sc": "8 Mg (4 at 3.23 and 4 at 3.28 Å), 2 Sc at 3.32 Å and 2 Y at 3.35 Å [cuboctahedron]", "Mg1": "8 Mg at 3.12 to 3.46 Å, 2 Sc at 3.28 Å and 2 Y at 3.33 Å [cuboctahedron]", "Mg2": "8 Mg at 3.09 to 3.46 Å, 2 Sc at 3.23 Å and 2 Y at 3.30 Å [cuboctahedron]"}, "lowest_mixture_of_other_formulas": [{"formula": "YMg3", "space_group": "Fm-3m", "share_of_atoms": 0.667, "formation_energy_eV_per_atom": -0.097, "structure_is_from": "the Materials Project"}, {"formula": "ScMg", "space_group": "Pm-3m", "share_of_atoms": 0.333, "formation_energy_eV_per_atom": -0.039, "structure_is_from": "the Materials Project"}], "energy_above_that_mixture_meV_per_atom": 40}, "notes_on_the_results": {"notes": ["The hull is built from a list of measured and predicted phases of these elements, in the same method. Most of those were relaxed by a learned potential and then loosely by DFT, which in a few left the potential's cell as it was. Unlike the crystal, the competing phases and elements weren't searched for opposed orders of spins that no one atom holds, which could lower some of them.", "Each spin is spread over several atoms or lies between them. The spin density's absolute value adds up to 0.28 μB per formula unit, and the moments within atomic spheres, without their signs, to 0.13. The state that counts as parallel spins has a net moment of 0.23 μB per formula unit. DFT often gives a metal weak moments that the real one lacks, so this one's may not be real.", "Another opposed order of its spins, which wasn't relaxed, may lie as low, and would have somewhat different moments and bands."]}, "run_times": {"relaxation_and_ground_state": ["The learned potential PET-MAD, first guess at the structure, which DFT may not use (6 atoms): 12 s on 4 vCPUs (AMD EPYC).", "r²SCAN single point, 6 runs (6 atoms): from 16 s (288 k-points, light settings) to 34 s (648 k-points) on 4 vCPUs (Intel Xeon), summing to 2.5 min.", "r²SCAN single point, 5 runs (spin-polarised): from 12 s to 34 s (both of those: 12 atoms, 144 k-points, light settings) on 16 vCPUs (Intel Xeon), summing to 1.8 min.", "r²SCAN relaxation (6 atoms, 288 k-points, spin-polarised, 6 steps): 21 s on 16 vCPUs (Intel Xeon).", "r²SCAN single point, 15 runs (spin-polarised): from 13 s (6 atoms, 120 k-points, light settings) to 9.1 min (12 atoms, 768 k-points) on 4 vCPUs (Intel Xeon), summing to 28 min.", "r²SCAN single point with band energies (12 atoms, 324 k-points, bands at 226 k-points, spin-polarised): 32 s on 16 vCPUs (Intel Xeon).", "Together these used 2.8 vCPU-hours."]}}